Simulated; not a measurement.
{"material": "amorphous Hf₇₄Al₂₆ oxynitride with 34% N", "family": "amorphous high-κ oxides", "design": {"base": "Hf", "second": "Al", "second_percent": 26, "third": null, "third_percent": 0, "fourth": null, "fourth_percent": 0, "nitrogen": 34}, "nominal_atomic_percent": {"Al": 10.01, "Hf": 28.48, "N": 20.91, "O": 40.6}, "method": "One cell of this glass, which learned potentials quenched from the melt and DFT then relaxed. One cell's values scatter about the glass's. Springs kept the hot anions from pairing. So fast a quench leaves more disorder than a real glass has, and the composition may really crystallise or unmix. VASP then calculated the cells in r²SCAN+rVV10 at one k-point, without spin. A cell counts as relaxed if no force is over 0.15 eV/Å. A learned potential proposes how the ions follow a strain or a field, and directions in which it slides are pinned. That can leave one cell's modulus a fifth too high. The moduli are Voigt's averages, an upper bound. Neighbours are counted within 1.32 times the cation's usual distance to its three nearest anions, and their means are over the cations. The mean bond length averages each kind of bond's median. The formation energy is from the elements' crystals and molecules, whose runs had their own cutoff and k-meshes, with no correction. The electrons' responses are plain r²SCAN's. The spectrum is of independent electrons on a finer mesh, with the empty bands raised by HSE06's shift. Tauc's line is fitted where α is 30,000 to 200,000 per cm, and no gap is given where it ends well below the cells' lowest transitions. The index is at 633 nm, from ε∞ in a finite field, with that spectrum's dispersion.", "check_against_measurements": {"summary": "Against measurements on dense films and bulk glasses of oxides and oxynitrides, this method's mean error, and its root-mean-square error in a change, were: density 1% low and 5% (45 cases); Young's modulus 18% low and 21% (29 cases); index 1% high and 3% (34 cases); dielectric constant κ 3% low and 37% (76 cases); Tauc gap 13% low and 23% (31 cases, and 1 with no value). Over amorphous materials of all sorts, they were 1% high and 2% for 50 bond lengths, and 1% high and 13% for 53 coordination numbers. No formation energy or thermal conductivity was compared.", "properties": {"density": {"bar": "met", "least_change_taken_as_resolved": "12%"}, "Young's modulus": {"bar": "missed, with an error in a change of 21% (23% among films), against a bar of 11% and 64% for predicting no change", "least_change_taken_as_resolved": "26%"}, "refractive index": {"bar": "missed, with an error in a change of 4.1% among films, against a bar of 3.5% and 19% for predicting no change", "least_change_taken_as_resolved": "7%"}, "dielectric constant κ": {"bar": "missed, with an error in a change of 37% (45% among films), against a bar of 15% and 90% for predicting no change", "least_change_taken_as_resolved": "57%"}, "Tauc gap": {"bar": "missed, with an error in a change of 23%, against a bar of 9% and 39% for predicting no change", "least_change_taken_as_resolved": "26%"}, "mean bond length": {"bar": "missed, with an error in a change of 2.7% among films, against a bar of 2% and 22% for predicting no change", "least_change_taken_as_resolved": "4%"}, "mean coordination number": {"bar": "missed, with an error in a change of 13% (15% among films), against a bar of 10% and 69% for predicting no change", "least_change_taken_as_resolved": "17%"}}}, "atoms_in_the_cell": {"Al": 10, "Hf": 27, "N": 20, "O": 39}, "density_g_per_cm3": 8.568, "youngs_modulus_gpa": 158.582, "mean_coordination": 5.486, "mean_bond_length_angstrom": 2.056, "formation_energy_ev_per_atom": -2.866, "static_dielectric_constant": 25.113, "refractive_index": 2.264, "tauc_gap_ev": 3.872, "bulk_modulus_gpa": 109.447, "shear_modulus_gpa": 63.004, "electronic_dielectric_constant": 4.891, "hse06_gap_between_levels_at_gamma_ev": 3.894, "failures": [], "structure_from_the_learned_potential": {"cubic_cell_side_angstrom": 10.553, "positions_angstrom": {"Al": [[3.714, 9.636, 9.149], [2.84, 3.898, 9.626], [0.21, 3.635, 2.012], [8.992, 0.511, 0.355], [10.058, 0.056, 8.166], [1.635, 8.976, 6.709], [3.779, 7.301, 5.635], [8.575, 7.65, 8.399], [4.327, 1.523, 8.311], [9.23, 2.714, 6.578]], "Hf": [[1.464, 5.966, 3.703], [6.122, 8.607, 10.446], [0.004, 5.876, 7.109], [8.776, 8.503, 5.597], [2.805, 2.484, 3.169], [5.02, 10.118, 6.275], [6.276, 5.447, 10.101], [6.183, 8.737, 3.711], [6.337, 3.386, 6.934], [8.837, 4.597, 4.222], [10.282, 6.089, 0.324], [1.81, 1.072, 0.302], [3.734, 7.007, 1.384], [4.927, 1.939, 0.631], [7.098, 0.461, 8.323], [2.814, 6.877, 9.068], [7.697, 3.421, 1.477], [1.755, 1.483, 5.987], [6.255, 1.537, 4.153], [10.064, 2.721, 9.374], [9.838, 1.097, 3.664], [6.394, 6.662, 6.961], [0.096, 8.875, 2.419], [5.267, 5.028, 3.875], [3.274, 4.59, 6.692], [3.013, 9.808, 3.163], [7.739, 6.777, 1.955]], "N": [[8.474, 6.741, 6.703], [8.641, 2.297, 0.17], [3.625, 0.755, 9.865], [5.238, 4.754, 5.938], [4.066, 8.28, 10.291], [5.367, 9.846, 8.326], [8.187, 5.351, 0.459], [7.165, 5.094, 3.152], [6.736, 8.876, 5.905], [7.866, 3.479, 5.632], [5.82, 6.729, 1.085], [1.791, 7.883, 3.131], [0.028, 0.5, 9.854], [5.093, 10.452, 4.148], [6.87, 7.377, 8.995], [8.914, 1.502, 7.873], [9.252, 3.068, 2.962], [2.005, 0.823, 4.179], [1.872, 5.319, 8.078], [5.946, 1.396, 6.446]], "O": [[1.621, 4.081, 2.999], [9.893, 3.978, 7.688], [8.145, 7.687, 3.851], [9.498, 7.782, 1.18], [1.571, 2.614, 9.317], [6.675, 4.927, 8.164], [10.132, 9.578, 4.269], [0.417, 7.787, 6.385], [8.033, 0.699, 4.309], [5.95, 1.936, 9.117], [3.237, 3.068, 0.688], [1.768, 6.694, 0.304], [3.128, 8.93, 5.631], [8.899, 9.303, 7.802], [6.457, 1.765, 2.08], [0.743, 10.469, 6.925], [5.871, 3.743, 0.543], [10.009, 6.804, 8.986], [3.615, 5.62, 2.876], [0.986, 1.993, 1.945], [4.231, 6.875, 7.318], [10.234, 5.621, 2.504], [3.349, 0.746, 7.027], [4.412, 8.449, 2.632], [3.959, 5.413, 9.973], [3.917, 3.293, 8.186], [1.638, 9.922, 1.56], [3.643, 0.949, 2.014], [2.368, 8.765, 8.297], [2.601, 3.227, 5.436], [9.519, 0.032, 1.95], [10.423, 2.117, 5.446], [6.982, 8.816, 1.832], [0.245, 4.156, 0.303], [2.615, 6.055, 5.378], [7.581, 10.218, 10.145], [5.278, 7.053, 4.718], [4.744, 3.05, 3.658], [0.007, 5.334, 5.134]]}}, "structure_relaxed_by_dft": {"cubic_cell_side_angstrom": 10.512, "positions_angstrom": {"Al": [[3.673, 9.598, 9.125], [2.726, 3.862, 9.336], [0.228, 3.583, 2.055], [8.976, 0.424, 0.409], [10.004, 10.484, 8.165], [1.627, 8.966, 6.609], [3.766, 7.339, 5.476], [8.542, 7.555, 8.39], [4.333, 1.49, 8.346], [9.092, 2.614, 6.487]], "Hf": [[1.475, 5.925, 3.635], [6.082, 8.594, 10.376], [10.494, 5.817, 7.034], [8.805, 8.455, 5.597], [2.81, 2.508, 3.447], [5.136, 10.12, 6.378], [6.111, 5.413, 10.067], [6.203, 8.806, 3.674], [6.222, 3.483, 6.834], [8.802, 4.5, 4.188], [10.228, 5.944, 0.289], [1.781, 1.145, 0.352], [3.601, 7.204, 1.502], [4.777, 2.033, 0.766], [7.081, 0.793, 8.685], [2.798, 6.855, 9.05], [7.688, 3.362, 1.388], [1.755, 1.596, 6.247], [6.464, 1.595, 4.178], [9.948, 2.657, 9.245], [10.048, 1.043, 3.699], [6.369, 6.721, 6.917], [0.135, 8.804, 2.357], [5.258, 5.082, 3.682], [3.323, 4.728, 6.644], [2.981, 9.845, 3.299], [7.714, 6.767, 1.92]], "N": [[8.458, 6.656, 6.656], [8.336, 2.104, 10.449], [3.557, 0.716, 9.931], [5.266, 4.923, 5.8], [4.008, 8.163, 10.192], [5.433, 9.913, 8.505], [8.14, 5.277, 0.428], [7.211, 5.102, 3.121], [6.674, 8.672, 5.92], [7.726, 3.29, 5.468], [5.737, 6.722, 1.135], [1.915, 7.831, 2.998], [0.016, 0.522, 9.856], [5.187, 0.001, 4.28], [6.816, 7.304, 8.968], [8.882, 1.406, 7.788], [9.176, 2.969, 2.892], [1.967, 0.869, 4.399], [1.838, 5.224, 8.051], [5.966, 1.425, 6.711]], "O": [[1.624, 4.028, 3.036], [9.733, 3.926, 7.577], [8.192, 7.718, 3.802], [9.522, 7.67, 1.123], [1.496, 2.513, 8.946], [6.674, 4.839, 8.159], [10.288, 9.484, 4.241], [0.438, 7.723, 6.309], [8.141, 0.561, 4.372], [5.73, 2.086, 9.38], [3.036, 3.077, 0.457], [1.769, 6.585, 0.302], [3.084, 8.951, 5.484], [8.979, 9.13, 7.744], [6.438, 1.755, 2.126], [0.727, 10.442, 6.914], [5.747, 3.843, 0.818], [9.973, 6.687, 8.934], [3.52, 5.59, 2.752], [0.954, 1.925, 2.121], [4.189, 6.908, 7.176], [10.239, 5.505, 2.433], [3.354, 0.639, 7.086], [4.448, 8.777, 2.454], [4.016, 5.289, 9.612], [3.894, 3.219, 7.957], [1.656, 9.952, 1.618], [3.565, 1.084, 2.162], [2.372, 8.718, 8.197], [2.623, 3.274, 5.469], [9.51, 10.498, 1.993], [10.405, 2.181, 5.435], [7.007, 8.792, 1.797], [0.172, 3.932, 0.298], [2.576, 6.081, 5.31], [7.7, 9.986, 10.105], [5.138, 7.131, 4.392], [4.789, 3.087, 3.725], [10.506, 5.301, 5.056]]}}, "run_times": ["melt and quench on the learned potential PET-MAD-S 1.6 (with VASP's single points, to correct its pressure), 6 runs (96 to 104 atoms): 4,145 to 5,293 s each on 4 vCPUs (Intel Xeon).", "r²SCAN+rVV10 relaxation in VASP, 6 runs (96 to 104 atoms): 239 to 646 s each on 16 vCPUs (AMD EPYC, Intel Xeon).", "r²SCAN response to a field in VASP, 4 runs (96 to 104 atoms): 720 to 953 s each on 16 vCPUs (Intel Xeon).", "r²SCAN+rVV10 force constants in VASP, 4 runs (96 to 104 atoms): 452 to 934 s each on 16 vCPUs (Intel Xeon).", "r²SCAN+rVV10 elastic constants in VASP, 6 runs (96 to 104 atoms): 806 to 1,087 s each on 16 vCPUs (AMD EPYC, Intel Xeon).", "HSE06 levels in VASP, 4 runs (96 to 104 atoms): 183 to 299 s each on 16 vCPUs (AMD EPYC, Intel Xeon).", "r²SCAN optical spectrum in VASP, 4 runs (96 to 104 atoms): 418 to 773 s each on 16 vCPUs (AMD EPYC, Intel Xeon)."]}